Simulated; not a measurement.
{"formula": "GeSi3O8", "space_group": "P3_221", "property": "surface energy and band edges", "of": {"face": "(1 0 -1 0)", "termination": "half a plane of Si, with 2 O at 0.60 Å beneath it as cut"}, "method": {"name": "r²SCAN on a slab, with HSE06 for the band edges that are marked so", "program": "dft", "known_error": "In our tests on ten faces, ionisation energies were on average 0.4 eV off in HSE06 and 0.8 in r²SCAN, and up to 1.1 and 1.7 too low (MgO), and seven faces' affinities 0.3 and 0.4 eV off on average, and up to 0.9 and 1.2; the surface energy is untested."}, "notes": ["The band edges are the crystal's own, and leave out the face's states in the gap.", "The cut leaves half of one plane on each side, and a face that ends in a whole plane can have very different values.", "The cut breaks 7.4 Si–O (1.61 to 1.62 Å) bonds per nm², for the two new faces together.", "The slab is bare and stoichiometric. A learned potential (PET-OMat) chose its cut and starting positions, from which r²SCAN relaxed it, with its middle held. A reconstruction may have been missed.", "The remaining notes are on the crystal's structure and ground state.", "The gap in r²SCAN is typically 20 to 30% too narrow, by our tests."], "caution": "Some of these results are doubtful; see the notes after them.", "values": {"surface_energy_J_per_m2": 1.03, "ionisation_energy_eV": 8.28, "electron_affinity_eV": 2.54, "ionisation_energy_hse06_eV": 9.15, "electron_affinity_hse06_eV": 2.18, "gap_at_face_eV": 5.32, "empty_surface_states_below_conduction_bottom_eV": 0.42, "tensile_surface_stress_averaged_over_directions_N_per_m": 3.9, "outer_atoms_move_out_from_slab_middle_A": {"Si": -1.39}}, "structure": {"cell": {"a": 9.877, "c": 5.465}, "sites": [["Ge", "3a", 0.2359, 0, "2/3"], ["Si", "3a", 0.7296, 0, "2/3"], ["Si", "6c", 0.232, 0.5026, 0.6811], ["O", "6c", 0.0582, 0.8527, 0.5585], ["O", "6c", 0.0658, 0.3701, 0.5717], ["O", "6c", 0.1408, 0.7072, 0.2306], ["O", "6c", 0.2095, 0.6407, 0.7957]], "relaxed_in": "r²SCAN", "starting_structure": "an ordered model of a disordered alloy, made by putting other elements into a structure from the Materials Project or the Crystallography Open Database and relaxing it with the learned potential PET-OMat", "slab": {"atoms": 108, "thickness_A": 25.7, "surface_cell": {"a": 5.47, "b": 9.88, "gamma": 90.0}}}, "ground_state": {"method": "r²SCAN", "program": "dft", "energy_above_hull_meV_per_atom": 22, "magnetic_order": "none"}, "notes_on_the_results": {"notes": ["Relaxing forms new Si–O bonds of 1.63 Å in place of severed ones.", "It moves Si atoms by up to 2.1 Å, so the values are of a face that has rearranged, and may no longer end as it was cut.", "The surface energy isn't converged with thickness: a thinner slab gives 1.23 J/m².", "The gap at the face isn't converged with thickness: a thinner slab's is at most 5.01 eV."]}, "run_times": {"this_property": ["The learned potential PET-OMat, first guess at the structure, which DFT may not use (36 atoms): 10 s on 4 vCPUs (AMD EPYC).", "The learned potential PET-OMat, screening and relaxations of candidate slabs, 4 runs: from 3.4 min (at most 128 atoms, 1 face) to 11 min (at most 200 atoms, 6 faces) on 16 vCPUs, summing to 32 min.", "r²SCAN relaxation in a fixed cell, 5 runs (cell with vacuum): from 29 s (72 atoms, 6 k-points, 6 steps) to 96 s (180 atoms, 4 k-points, 7 steps) on 16 vCPUs (AMD EPYC), summing to 5.3 min.", "r²SCAN single point, 6 runs (cell with vacuum): from 17 s (72 atoms, 6 k-points) to 1.8 min (180 atoms, 9 k-points) on 16 vCPUs (AMD EPYC), summing to 4.5 min.", "r²SCAN single point, 3 runs (36 atoms): from 23 s (36 k-points) to 49 s (54 k-points) on 4 vCPUs (AMD EPYC), summing to 1.7 min.", "r²SCAN single point with band energies, 2 runs (cell with vacuum): 2.0 min (108 atoms, 12 k-points, bands at 18 k-points) and 3.5 min (180 atoms, 9 k-points, bands at 10 k-points) on 16 vCPUs (AMD EPYC).", "r²SCAN single point with band energies, 2 runs (36 atoms, bands at 1 k-point): 16 s (18 k-points) and 17 s (16 k-points) on 4 vCPUs (AMD EPYC).", "HSE06 single point with band energies (36 atoms, 16 k-points, bands at 1 k-point): 39 s on 16 vCPUs (AMD EPYC).", "HSE06 single point (72 atoms, 6 k-points, cell with vacuum): 20 min on 16 vCPUs (AMD EPYC).", "Together these used 18 vCPU-hours.", "These runs were for 3 cuts of its faces together."]}}